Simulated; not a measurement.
{"formula": "Y4AuGa12", "space_group": "Im-3m", "property": "electric field gradients and quadrupole couplings", "method": {"name": "r²SCAN", "program": "dft", "known_error": "In our tests on 74 crystals, 83 quadrupole couplings of various elements lay typically 10% from the measured ones, and within 25% four times in five, though small ones can be far off."}, "notes": ["The gradients are for atoms at rest. Vzz is the tensor's principal value of largest size. A coupling is the size of eQVzz/h, for the isotope's tabulated quadrupole moment Q (Stone, IAEA, INDC(NDS)-0833, 2021). A site's number counts its element's sites in the structure's order.", "Spin–orbit coupling is left out, which can move the gradients at and beside Au. In our tests it moved some heavy elements' by next to nothing, and Bi's in Bi₂Se₃ by over half."], "caution": "Some of these results are doubtful; see the notes after them.", "structure": {"cell": {"a": 8.626}, "sites": [["Y", "8c", 0.25, 0.25, 0.25], ["Au", "2a", 0, 0, 0], ["Ga", "12d", 0.25, 0, 0.5], ["Ga", "12e", 0.3056, 0, 0]], "relaxed_in": "r²SCAN", "starting_structure": "a calculated one from the Alexandria database"}, "values": {"sites": {"Y": {"Vzz_1e21_V_per_m2": 5.45, "asymmetry": 0.0}, "Au": {"Vzz_1e21_V_per_m2": 0.0}, "Ga1": {"Vzz_1e21_V_per_m2": 5.59, "asymmetry": 0.0, "Vzz_axis": "along ⟨100⟩", "isotope": "69Ga", "quadrupole_coupling_size_MHz": 23.1, "highest_NQR_line_MHz": 11.6}, "Ga2": {"Vzz_1e21_V_per_m2": 2.68, "asymmetry": 0.0, "Vzz_axis": "along ⟨100⟩ (towards a neighbouring Au)", "isotope": "69Ga", "quadrupole_coupling_size_MHz": 11.1, "highest_NQR_line_MHz": 5.54}}}, "ground_state": {"method": "r²SCAN", "program": "dft", "energy_above_hull_meV_per_atom": 10, "magnetic_order": "none"}, "notes_on_the_results": {"notes": ["At Ga2, a coarser mesh of k-points changes the gradient by 5%.", "By Löwdin's projections, Ga1's p orbital along the axis of Vzz holds 0.59 electrons, and the two across it 0.75 each on average; Ga2's p orbital along the axis of Vzz holds 0.73 electrons, and the two across it 0.74 each on average. These counts move charge from anions to cations, so they compare only between sites with like neighbours, and to about 0.03 electron. In our tests an imbalance of under 0.2 electron followed the gradient poorly.", "At Y, a coarser mesh of k-points may change the gradient by up to a quarter, or by 0.04 × 10²¹ V/m² where it is small."]}, "run_times": {"this_property": ["r²SCAN single point with electric field gradients (17 atoms, 9×9×9 k-mesh): 11 s on 16 vCPUs (AMD EPYC).", "r²SCAN single point with electric field gradients (17 atoms, 7×7×7 k-mesh): 18 s on 4 vCPUs (AMD EPYC).", "r²SCAN single point (17 atoms, 7×7×7 k-mesh): 27 s on 4 vCPUs (AMD EPYC).", "Together these used 5.9 vCPU-minutes."]}}